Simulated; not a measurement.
{"formula": "BaErCuSe3", "space_group": "Cmcm", "property": "refractive index and optical absorption", "method": {"name": "r²SCAN+rVV10 by independent particles, moved to HSE06's gap, without excitons, local fields, phonons or spin–orbit coupling", "program": "our DFT code"}, "notes": ["The 4f electrons of Er are held in the core, so every transition from or to them is missing, and the real crystal can absorb light below these onsets.", "The onsets share the error of HSE06's gap. In our tests on 80 compounds of Cu or Ag, HSE06 missed the measured gap by 0.35 eV on average, and was usually too narrow.", "Coordinates of k are in the reciprocal axes of the conventional cell.", "The remaining notes are on the crystal's structure and ground state.", "Er is calculated as trivalent, with its 4f electrons held in the core, so their moment and levels are left out. Its PAW file is pslibrary's, regenerated with an added f projector that was set by agreement with VASP.", "r²SCAN+rVV10 puts Cu's and Ag's filled d levels too high, so such a compound's gap is typically 0.6 to 1.1 eV too narrow, and can close."], "caution": "Some of these results are doubtful; see the notes after them.", "values": {"refractive_index_at_long_wavelengths": 2.56, "electronic_permittivity": 6.55, "refractive_index_at_589_nm": 2.76, "refractive_index_at_589_nm_by_polarisation": {"along a": 2.79, "along b": 2.7, "along c": 2.78}, "birefringence_at_long_wavelengths": 0.073, "birefringence_at_589_nm": 0.09, "abbe_number": null, "onset_of_direct_absorption_at_1_per_μm_eV": 2.5, "onset_above_band_gap_eV": 0.76, "onset_of_direct_absorption_at_10_per_μm_eV": 3.64, "direct_absorption_at_589_nm_per_μm": 0.022, "efficiency_of_an_ideal_solar_cell_0.5_μm_thick_by_direct_absorption_percent": 9.1}, "structure": {"cell": {"a": 4.121, "b": 13.897, "c": 10.49}, "sites": [["Ba", "4c", 0, 0.2536, 0.25], ["Er", "4a", 0, 0, 0], ["Cu", "4c", 0, 0.5329, 0.25], ["Se", "4c", 0, 0.9325, 0.25], ["Se", "8f", 0, 0.366, 0.5594]], "relaxed_in": "r²SCAN+rVV10", "starting_structure": "a calculated one from the Open Quantum Materials Database"}, "ground_state": {"method": "r²SCAN+rVV10", "program": "our DFT code", "energy_above_hull_meV_per_atom": 0, "magnetic_order_without_4f_moments": "none"}, "notes_on_the_results": {"notes": ["Every transition is moved up by 0.63 eV, which makes the least direct gap 2.05 eV, as in HSE06. The band gap in HSE06 is 1.74 eV, and without phonons nothing is absorbed between the two.", "The transition across r²SCAN+rVV10's least direct gap, at the zone-boundary point k = (0, 1, 0), is forbidden or nearly so: its Kane energy 2|p|²/m is under 0.01 eV. The first transition at that point whose mean Kane energy is 1 eV or more lies 1.67 eV higher.", "Direct absorption that is under 1 per μm, but can still matter in a thick piece, begins at the least direct gap of 2.05 eV.", "Some polarisation reaches 1 per μm at 2.42 eV, and at 2.92 eV all of them do, a spread of 0.50 eV. By axis, it is first reached at 2.42 eV along a, 2.47 eV along b and 2.92 eV along c.", "Up to 9 eV, the mean ε₂, smoothed, has peaks of 12 at 4.2 eV and 8.6 at 7.3 eV.", "Light of 589 nm lies above the direct gap, so the index there is the real part of a complex one, which we haven't tested and which can change fast with the wavelength. The mean index rises by 0.1992 from 656 to 486 nm, for an Abbe number of 8.8, which doesn't count, since the crystal absorbs at or near those wavelengths.", "Sunlight (AM1.5G) offers 21.5 mA/cm² above the band gap of 1.74 eV, of which a film 500 nm thick on a mirror, with no reflection at its front, absorbs 7.0 by direct transitions. With only the radiative loss of a perfect absorber with that gap, a film's efficiency would be 9.1%. With so indirect a gap a real film also absorbs with a phonon's help, as silicon does, and could be far more efficient."], "on_the_method": {"known_error": "We have no test with 4f electrons held in the core, and in our tests on 54 other crystals with direct gaps over 1.2 eV, it missed the refractive index measured below the gap by 3% on average."}}, "run_times": {"this_property": ["Our DFT code, HSE06 single point with band energies (12 atoms, 81 k-points, bands at 3 k-points): 4.8 min on 16 vCPUs (AMD EPYC).", "Our DFT code, r²SCAN+rVV10 single point with independent-particle optics, 2 runs (12 atoms, 81 k-points): 36 s (1 k-point for the optics, 39 empty bands) and 18 min (75 empty bands) on 4 vCPUs (AMD EPYC).", "Together these used 2.5 vCPU-hours."]}}